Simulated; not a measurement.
{"formula": "Mn2AuC", "space_group": "P6_3/mmc", "property": "relaxed structure and formation energy", "method": {"name": "r²SCAN", "program": "dft", "known_error": "On magnetic metals in our tests, it missed measured formation enthalpies by 0.08 eV per atom and volumes by 2% on average. Its competing phases and elements may have used any of our builds. Put on one zero, their energies agreed within 0.13 meV per atom in nine of ten, but about one magnetic run in fifty ended in another state."}, "notes": ["A learned potential took the relaxation's first steps, and DFT finished it. No distortion of lower symmetry was looked for, except any that an order of spins or orbitals brings, so the crystal may be unstable against one.", "The values with spin–orbit coupling rest on a further run, with no atom moved and the spins started along c. All the others leave it out.", "The hull is built from a list of measured and predicted phases of these elements, in the same method. Most of those were relaxed by a learned potential and then loosely by DFT, which in a few left the potential's cell as it was.", "In our tests the cohesive energies of 22 transition metals missed by 0.4 eV per atom on average, and a compound carries its elements' errors in proportion.", "The states at the Fermi level are averaged over about 0.1 eV.", "Our list of phases has no other structure of this formula, so none was compared.", "r²SCAN can give a metal moments that are too large, or that the real one lacks, and can choose the wrong order."], "values": {"formation_energy_eV_per_atom": -0.106, "energy_above_hull_meV_per_atom": 153, "cohesive_energy_eV_per_atom": 4.48, "band_gap_eV": 0.0, "states_at_fermi_level_per_eV_per_atom": 0.36, "unenhanced_sommerfeld_coefficient_mJ_per_K2_per_mol_of_atoms": 0.84, "density_g_per_cm3": 10.8, "volume_Å3_per_atom": 12.26, "magnetic_order": "antiferromagnetic", "kind_of_order_is_decided_in_this_method": true, "net_moment_μB_per_formula_unit": 0.0, "formation_energy_with_spin_orbit_eV_per_atom": -0.114, "band_gap_with_spin_orbit_eV": 0.0, "states_at_fermi_level_with_spin_orbit_per_eV_per_atom": 0.37, "dimensions_of_bonding": 3, "is_polar": false, "nearest_neighbours_Å": {"Mn–C": 2.0, "Mn–Au": 2.78}, "neighbours": {"Mn": "3 C at 2.00 Å, 9 Mn (3 at 2.72 and 6 at 2.95 Å) and 3 Au at 2.78 Å", "Au": "6 Mn at 2.78 Å and 6 Au at 2.95 Å [anticuboctahedron]", "C": "6 Mn at 2.00 Å [CMn₆ octahedron, angles 85 to 95°]"}, "lowest_mixture_of_other_formulas": [{"formula": "Mn2Au", "space_group": "I4/mmm", "share_of_atoms": 0.75, "formation_energy_eV_per_atom": -0.344, "structure_is_from": "the Materials Project"}, {"formula": "C", "share_of_atoms": 0.25}], "energy_above_that_mixture_meV_per_atom": 153}, "structure": {"cell": {"a": 2.945, "c": 13.057}, "sites": [["Mn", "4f", "1/3", "2/3", 0.5813], ["Au", "2c", "1/3", "2/3", 0.25], ["C", "2a", 0, 0, 0]], "relaxed_in": "r²SCAN", "before_relaxation": {"source": "a calculated one from the Open Quantum Materials Database", "space_group": "P6_3/mmc", "cell": {"a": 2.929, "c": 13.111}, "sites": [["Mn", "4f", "1/3", "2/3", 0.5793], ["Au", "2c", "1/3", "2/3", 0.25], ["C", "2a", 0, 0, 0]]}}, "notes_on_the_results": {"notes": ["Through its 3 C, Mn shares edges with 3 Mn, and corners with 9 Mn (Mn–C–Mn 95 to 180°). That count leaves out Au.", "The formation energy is relative to antiferromagnetic δ-Mn (lower in r²SCAN than its usual form), fcc Au and graphite."]}, "run_times": {"relaxation_and_ground_state": ["The learned potential PET-OMat, first guess at the structure, which DFT may not use (8 atoms): 7 s on 4 vCPUs (Intel Xeon).", "r²SCAN single point, 15 runs (8 atoms): from 6 s (507 k-points, light settings) to 22 s (1,156 k-points, spin-polarised) on 4 vCPUs, summing to 3.2 min.", "r²SCAN single point, 7 runs (spin-polarised): from 9 s (8 atoms, 1,156 k-points) to 32 s (32 atoms, 144 k-points, light settings) on 16 vCPUs, summing to 2.0 min.", "r²SCAN relaxation, 5 runs (spin-polarised): from 8 s (8 atoms, 507 k-points, 5 steps) to 21 s (8 atoms, 507 k-points, 8 steps) on 16 vCPUs (AMD EPYC), summing to 71 s.", "r²SCAN relaxation (8 atoms, 507 k-points, 7 steps): 17 s on 4 vCPUs (Intel Xeon).", "r²SCAN single point with band energies (8 atoms, 1,156 k-points, bands at 259 k-points, spin-polarised): 14 s on 16 vCPUs (AMD EPYC).", "r²SCAN single point with density of states (8 atoms, 300 k-points, 2,400-point k-mesh for the density of states, spin-polarised): 9 s on 16 vCPUs (AMD EPYC).", "r²SCAN+SOC single point with density of states (8 atoms, 300 k-points, 2,400-point k-mesh for the density of states): 16 s on 16 vCPUs (AMD EPYC).", "Together these used 76 vCPU-minutes."]}}